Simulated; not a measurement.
{"formula": "PbAs2O4", "space_group": "P2_1/c", "property": "electronic permittivity and Born charges", "method": {"name": "HSE06 perturbation theory, with the ions held, on the structure from r²SCAN", "program": "dft", "known_error": "In our tests of HSE06 on 19 crystals without moments, the electronic permittivity was typically 2% from the measured one, and at worst 35% too low."}, "notes": ["The indices and the reflectance, at normal incidence, hold well below the gap and above the vibrations, and the polarisability is by Clausius and Mossotti's relation. A single permittivity is a mean over directions, and the single index and the reflectance follow from the mean electronic permittivity. The principal indices are listed lowest first, and the birefringence is their spread.", "Tensors have x along a and y in the plane of a and b, and a Born tensor is that of the atom at its site's listed position, with a row for each direction of the field. An element's sites are numbered in the structure's order.", "The structure's stability wasn't tested in HSE06.", "The values leave out spin–orbit coupling.", "The remaining notes are on the crystal's structure and ground state.", "The gap in r²SCAN is typically 20 to 30% too narrow, by our tests.", "With spin–orbit coupling a gap in r²SCAN is usually too narrow, so it needn't be nearer the real one than the gap without."], "caution": "Some of these results are doubtful; see the notes after them.", "values": {"electronic_permittivity": 3.86, "refractive_index": 1.97, "principal_refractive_indices": [1.914, 1.984, 1.996], "birefringence": 0.083, "reflectance_below_the_gap": 0.106, "electronic_polarisability_Å3_per_formula_unit": 14.2, "electronic_permittivity_tensor": [[3.92, 0, -0.07], [0, 3.99, 0], [-0.07, 0, 3.68]], "born_charges_e": [{"site": "Pb", "mean": 3.14, "tensor": [[2.82, -0.15, 0], [-0.19, 3.01, -0.11], [-0.09, -0.19, 3.6]]}, {"site": "As1", "mean": 2.7, "tensor": [[2.97, -0.48, 0.36], [0.05, 3.03, 0.16], [0.22, -0.1, 2.09]]}, {"site": "As2", "mean": 2.71, "tensor": [[3.02, -0.63, -0.29], [0.16, 3.26, -0.49], [-0.13, -0.44, 1.85]]}, {"site": "O1", "mean": -2.27, "tensor": [[-2.31, 1.18, -0.67], [1.24, -2.18, 0.66], [-0.25, -0.18, -2.33]]}, {"site": "O2", "mean": -2.24, "tensor": [[-1.54, 1.26, -0.46], [0.76, -2.74, 0.79], [-0.02, 0.29, -2.44]]}, {"site": "O3", "mean": -2.03, "tensor": [[-1.48, -0.67, -0.1], [-1.05, -3.22, 0.82], [0.25, 0.64, -1.39]]}, {"site": "O4", "mean": -2.01, "tensor": [[-3.48, 0.75, 1.17], [0.35, -1.16, -0.16], [0.03, -0.12, -1.38]]}]}, "structure": {"cell": {"a": 7.128, "b": 11.976, "c": 6.241, "beta": 113.54}, "sites": [["Pb", "4e", 0.0145, 0.1545, 0.0875], ["As", "4e", 0.293, 0.0843, 0.7062], ["As", "4e", 0.3765, 0.6419, 0.998], ["O", "4e", 0.1834, 0.7274, 0.8104], ["O", "4e", 0.1887, 0.1962, 0.5181], ["O", "4e", 0.2106, 0.5241, 0.9833], ["O", "4e", 0.4445, 0.5907, 0.762]], "relaxed_in": "r²SCAN", "starting_structure": "a measured one from the Crystallography Open Database"}, "ground_state": {"method": "r²SCAN", "program": "dft", "energy_above_hull_meV_per_atom": 0, "magnetic_order": "none"}, "notes_on_the_results": {"notes": ["Those differ slightly, which adds to the error of any difference between the runs, and can by itself fail a check.", "The field's k-mesh was a little too coarse. So HSE06's response is corrected by two thirds of the change that r²SCAN shows from that mesh to a converged one, since HSE06's electronic permittivity changed by about that share in our tests. Uncorrected, the mean electronic permittivity is 3.80.", "The remaining notes are on the crystal's structure and ground state.", "The ground state's band edges weren't searched for again with spin–orbit coupling, so its gap with that may be too wide."]}, "run_times": {"this_property": ["HSE06 single point (28 atoms, 6 k-points): 20 s on 16 vCPUs (Intel Xeon).", "HSE06 DFPT permittivity and Born charges with their ground state (28 atoms, 6 k-points): 12 min on 16 vCPUs (Intel Xeon).", "r²SCAN DFPT permittivity and Born charges with their ground state (28 atoms, 6 k-points): 87 s on 16 vCPUs (AMD EPYC).", "r²SCAN DFPT permittivity and Born charges with their ground state (28 atoms, 18 k-points, further k-points of its own for the field's response): 39 s on 16 vCPUs (AMD EPYC).", "Together these used 3.7 vCPU-hours."]}}